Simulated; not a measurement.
{"formula": "Sr2InAlO5", "space_group": "Cmc2_1", "property": "Bader charges", "method": {"name": "r²SCAN, with Bader's analysis of the density", "program": "our DFT code", "known_error": "In our tests on over 100 crystals, our DFT code's and VASP's mean charges of an element differed by 0.01 e in the median, and by about 0.3 e at most, in perchlorates, where our DFT code's match a calculation with all the electrons."}, "notes": ["Sites are numbered by element in the order of the structure's list, and are given only where an element's atoms differ by 0.05 e or more.", "A Bader charge is not an oxidation state: in a salt it's usually smaller, and in an alloy it also counts how the atoms share the space.", "Our own script averages the atoms' charges, and gives any maximum of the density on a bond between two like atoms of a non-metal or metalloid to those atoms.", "The remaining notes are on the crystal's structure and ground state.", "The gap in r²SCAN is typically 20 to 30% too narrow, by our tests."], "values": {"mean_charges_e": {"Sr": 1.6, "In": 1.85, "Al": 2.54, "O": -1.52}, "charges_of_unlike_sites_e": {"O1": -1.65, "O2": -1.38, "O3": -1.51, "O4": -1.44, "O5": -1.61}, "mean_basin_volumes_Å3": {"Sr": 16.1, "In": 12.1, "Al": 3.7, "O": 15.2}}, "structure": {"cell": {"a": 3.3, "b": 14.096, "c": 10.668}, "sites": [["Sr", "4a", 0, 0.1026, 0], ["Sr", "4a", 0, 0.137, 0.3526], ["In", "4a", 0, 0.2121, 0.6424], ["Al", "4a", 0, 0.4506, 0.2368], ["O", "4a", 0, 0.043, 0.6626], ["O", "4a", 0, 0.287, 0.0092], ["O", "4a", 0, 0.3243, 0.2738], ["O", "4a", 0, 0.3596, 0.6702], ["O", "4a", 0, 0.4971, 0.8843]], "relaxed_in": "r²SCAN", "starting_structure": "a calculated one from the Alexandria database"}, "ground_state": {"method": "r²SCAN", "program": "our DFT code", "energy_above_hull_meV_per_atom": 66, "magnetic_order": "none"}, "run_times": {"this_property": ["Our DFT code, r²SCAN single point with Bader charges (18 atoms, 180 k-points): 34 s on 4 vCPUs (AMD EPYC)."]}}